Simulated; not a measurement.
{"formula": "PdAg2Au4", "space_group": "Cmmm", "property": "optical response and colour of a metal", "method": {"name": "r²SCAN", "program": "dft", "known_error": "In our tests on 21 metals, its reflectance near 633 nm missed the measured one by 4 percentage points in the median, but by 19 to 28 in copper, TiN and AuAl₂, and in an earlier test by 38 in VN."}, "notes": ["The spectrum is that of independent particles, without local fields or spin–orbit coupling. The free electrons' damping isn't calculated, but taken as 0.1 eV. The transitions between bands are smeared by 0.1 eV, and their lifetimes, which would smooth peaks and dips, are left out.", "A reflectance is a flat surface's at normal incidence, and the colour is that of its mirror reflection in daylight. They and ε are means over polarisations. The film is free-standing and has that mean ε, and the sunlight is AM1.5G. The sphere is far smaller than the wavelength, and a value for a range is a mean over photon energy.", "r²SCAN puts the filled d bands of Ag and Au too high, so any transitions from them begin too low, in a true metal by some tenths of an eV.", "The lowest plasmon is taken as the first energy at which ε₁ rises through zero with an ε₂ under 2, or under 5 if that zero is sharp."], "values": {"unscreened_plasma_energy_of_free_electrons_eV": 7.46, "least_unscreened_plasma_energy_over_polarisations_eV": 7.02, "polarisation_of_plasmon_and_onset": "none, as they are those of the mean ε", "lowest_plasmon_eV": null, "interband_onset_eV": null, "reflectance_percent": {"450 nm": 53, "550 nm": 65, "633 nm": 70, "650 nm": 71}, "permittivity_at_633_nm": {"ε1": -11, "ε2": 10}, "interband_ε2": {"0.5 eV": 37, "0.75 eV": 22, "1 eV": 15, "1.25 eV": 14, "1.5 eV": 11, "2 eV": 9.4, "3 eV": 6.8, "5 eV": 4.6}, "plasmonic_quality_−ε1/ε2_at_633_nm": 1.1, "colour_CIELAB": {"L*": 84, "a*": 0, "b*": 10, "C*": 10}, "sunlight_absorbed_by_an_opaque_piece_percent": 26, "daylight_through_a_10_nm_film_percent": 38, "width_of_hyperbolic_range_eV": 0.0, "absorption_of_a_small_sphere_in_water_um2_per_um3": {"400 to 700 nm": 28, "700 to 1350 nm": 3.4}, "mean_interband_ε2_from_800_to_2500_nm": 18}, "structure": {"cell": {"a": 2.884, "b": 29.534, "c": 2.85}, "sites": [["Pd", "2a", 0, 0, 0], ["Ag", "4j", 0, 0.2906, 0.5], ["Au", "4i", 0, 0.1387, 0], ["Au", "4j", 0, 0.4334, 0.5]], "relaxed_in": "r²SCAN", "starting_structure": "a calculated one from the Alexandria database"}, "ground_state": {"method": "r²SCAN", "program": "dft", "energy_above_hull_meV_per_atom": 68, "magnetic_order": "none"}, "notes_on_the_results": {"notes": ["The free electrons' plasma energy is 7.46 eV (7.7 along a, 7.0 along b and 7.7 along c). The mean ε₁ first rises through zero at 5.84 eV, but with an ε₂ of 3.9 that is too damped to count as a plasmon. With such a loss a zero counts only if its width is under a fifth of its energy, and this one's width is more than that energy. The mean ε has no plasmon up to 24 eV.", "The mean ε₂ of the transitions between bands is already over 1 at 0.3 eV, the lowest energy that is looked at, so no onset is given.", "At 633 nm, depending on the polarisation, it reflects 73% along a, 67% along b and 71% along c, a contrast of 6 points.", "The absorption of a small sphere of it in water has no strong, clear peak between 0.5 and 5 eV, but rises to 80 μm² per μm³ by 5 eV. The sphere's plasmon needs ε₁ near −3.5 and a small ε₂.", "From 5.26 eV to 6.19 eV, ε₁ is negative for one polarisation and positive for another. But to count as hyperbolic it has to be larger in size than ε₂ in both, and no such range is 0.05 eV wide. Within that stretch it comes nearest at 5.83 eV, where ε is −0.50 + 4.1i along a, 0.48 + 3.9i along b and 0.00 + 3.8i along c."]}, "run_times": {"this_property": ["r²SCAN single point with independent-particle optics (7 atoms, 484 k-points, 111 bands, k·p interpolation between the k-points): 2.3 min on 4 vCPUs (AMD EPYC)."]}}